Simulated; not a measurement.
{"what": "Modifying a surface, as before an etch: added Br, on bare Rh(111)", "coverage": "12 Br atoms in the cell, which is 16.1 per nm², or 1 for each (1×1) cell of the unreconstructed face", "series": "The coverage changes, through 1, 3, 4, 6, 9 and 12 in the cell.", "method": "Plane-wave PAW DFT in our DFT code, with a smooth cutoff centred on 570 eV, a shifted 4×4 mesh, a dipole correction, and Gaussian smearing of 0.2 eV, extrapolated to zero. Slabs and gases were relaxed in r²SCAN+rVV10. RPBE and rev-vdW-DF2 are single points on the r²SCAN+rVV10 structures and lattice, and of those only rev-vdW-DF2 has dispersion. The cell keeps the untreated lattice, so a modified layer can be strained. Energies have no zero-point, thermal or spin–orbit terms, and none is a barrier. Each slab's energy had a search for lower electronic states, spin-polarised ones included. Each gas is the lowest of a few shapes, in each functional's own lowest spin, which needn't be the measured ground state.", "starting_surface": "Rh₆₀, over 74.6 Å². The slab was cut from the bulk crystal, with 5 atomic layers. The lowest 2 are held at the bulk's places.", "search": "Basin hopping with short anneals, on the learned potentials PET-MAD-XS and PET-MAD-S (1.6), which have no spin, tried 22,250 structures, with the added atoms on the surface, in its bonds and beneath it. From the lowest, 200 more were tried on another learned potential. The lowest structures on like materials, at a lower coverage (repeated at other sites) and with other added elements were also tried here, first on a learned potential. The surface's own atoms could move, but none was added or lost. A structure didn't count if a molecule had come off, if two like added atoms had bonded, if one lay among the held atoms, or if it stood over 6 Å above the starting top. DFT calculated 20 of them and relaxed 7, with PET-MAD-S choosing the optimiser's steps. The lowest in this cell needn't be the real surface's form, nor one that it can reach.", "known_errors": "This kind's check against measurements passed for structures, and missed for energies and levels. In r²SCAN+rVV10, 25 bond lengths of adatoms on metals, Si and Ge were off by a mean 1.3% (0.03 Å), and the commonest site was right in all 30 layers, though for I on Ni(100) the lowest structure was a rebuilt one, and not the measured overlayer. It overbound H, O, Cl and I on metals by a mean 12% of the bond to the free atom (0.41 eV in 14 cases, against a mark of 8%), and by 28% in the four with a halogen. On those 14, rev-vdW-DF2 erred by 12% and RPBE by 5%. They take the lowest calculated coverage, which can be below the measured one. In r²SCAN+rVV10, eight changes of a work function, ionisation energy or electron affinity were off by a mean 38% (0.51 eV, against a mark of 25%), and 11 of 12 measured signs were right. The largest error was 87% (2.6 eV), for O on diamond, where the search found a rebuilt layer that the real surface needn't have. Against nine measured enthalpies of reactions among main-group gases, the bare electronic energies were off by a mean 2% (0.16 eV) in r²SCAN+rVV10, 8% in RPBE, 5% in rev-vdW-DF2 and 2% in HSE06. Against four of tungsten's fluorides, which also lack spin–orbit coupling, r²SCAN+rVV10 overbound by a mean 7% (0.9 eV). Removal energies haven't been checked against measurements, and aren't etch rates. They can jump by several eV between coverages, with how well the hole heals. Of about 1,600 whose remaining atoms another calculation also reached, a fifth were over 10% lower with the rest in its lowest known form. RPBE's removal energies can be far below the others'. In one test each on Si, TiN and HfO₂, relaxing the slabs in RPBE at its own volume raised them by 1, 5 and 19% (up to 0.65 eV), which closed under a fifth of that difference. A second search, twice as hard and from another seed, ended over 0.05 eV a cell above or below the first in 3 of 78 plain overlayers, and in 33 of 76 rebuilt layers. Those 33 differed by a median 3% of the mean reaction energy (0.04 eV), and four by over 10%. On the same structures and one k-point, VASP differed from our DFT code by a mean 0.7% in both 173 reaction energies (0.01 eV) and 100 removal energies (0.03 eV). Lower structures can still have been missed. A rebuilt layer's shift of levels depends on the structure that its search ended in, which all the methods share. In 76 such layers a second search moved it by a mean 22% (0.24 eV) in r²SCAN+rVV10, and by up to 2 eV, with a change of sign. It moved 78 plain overlayers' shifts by a mean 4%, and seven of those by 0.05 to 0.5 eV.", "doubts": ["Some of these results are doubtful; see the notes after them."], "lowest_structure_in_r²SCAN+rVV10": "Back bonds broken in the cell: 17. Added atoms that lie beneath a neighbour: 5. Atoms other than H, N, O, S and halogens that lie over 1.2 Å from the starting places that they best match: 2 Rh (up to 5.0 Å; 2 lifted by over 1.5 Å, and at most 3.9).", "reaction_energies_eV (negative is downhill)": [{"reaction": "1/2 Br₂(g) → Br(surface)", "mean_from_the_starting_surface": {"r²SCAN+rVV10": -1.25, "RPBE": -0.57, "rev-vdW-DF2": -1.07}, "methods_on_its_sign": "they agree", "mean_from_9_to_12_in_the_cell": {"r²SCAN+rVV10": -0.74, "RPBE": -0.19, "rev-vdW-DF2": -0.6}}, {"reaction": "Br(g) → Br(surface)", "mean_from_the_starting_surface": {"r²SCAN+rVV10": -2.42, "RPBE": -1.69, "rev-vdW-DF2": -2.31}, "methods_on_its_sign": "they agree"}, {"reaction": "HBr(g) → Br(surface) + 1/2 H₂(g)", "mean_from_the_starting_surface": {"r²SCAN+rVV10": -0.73, "RPBE": -0.1, "rev-vdW-DF2": -0.63}, "methods_on_its_sign": "they agree"}], "taking_off_an_atom": {"about": "The energy to take one atom of the surface into the gas, alone or with ligands from within 5 Å. PET-MAD-S ranked up to 12 unlike atoms that have enough within that reach, mostly with only their own and the nearest others, and DFT relaxed what the easiest of those left behind. That had no further search, so each value is an upper bound on its reaction's energy in this cell. A lone atom was taken from a modified site. Bonds and moves are net changes, since a like atom can drop into the hole. Only these products were tried.", "from_this_surface": [{"leaves_as": "RhBr₂(g)", "its_unpaired_electrons_in_r²SCAN+rVV10": 3, "energy_eV": {"r²SCAN+rVV10": 3.45, "RPBE": 1.54, "rev-vdW-DF2": 3.35}, "methods_on_the_sign": "they agree", "bonds_cut": {"Rh–Br": 4}, "its_ligands": "It had 2 of its 2 ligands already.", "atoms_tried": 8, "largest_move_of_the_rest_Å": 0.37, "doubts": ["Some of these results are doubtful; see the notes after them."], "notes_on_the_results": {"doubts": ["It's magnetic in r²SCAN+rVV10 (5.5 μB over all atoms) but hardly or not at all in RPBE, so that may be r²SCAN's known excess of magnetism."]}}, {"leaves_as": "RhBr₃(g)", "its_unpaired_electrons_in_r²SCAN+rVV10": 2, "energy_eV": {"r²SCAN+rVV10": 2.93, "RPBE": 0.74, "rev-vdW-DF2": 2.81}, "methods_on_the_sign": "they agree", "bonds_cut": {"Rh–Br": 4}, "its_ligands": "It had 3 of its 3 ligands already.", "atoms_tried": 8, "largest_move_of_the_rest_Å": 0.27, "doubts": ["Some of these results are doubtful; see the notes after them."], "notes_on_the_results": {"doubts": ["It's magnetic in r²SCAN+rVV10 (5.1 μB over all atoms) but hardly or not at all in RPBE, so that may be r²SCAN's known excess of magnetism."]}}], "from_the_starting_surface": [{"leaves_as": "Rh(g)", "its_unpaired_electrons_in_r²SCAN+rVV10": 3, "energy_eV": {"r²SCAN+rVV10": 7.18, "RPBE": 6.11, "rev-vdW-DF2": 7.41}, "methods_on_the_sign": "they agree", "bonds_cut": {"Rh–Rh": 9}, "atoms_tried": 1, "largest_move_of_the_rest_Å": 0.04, "doubts": ["Some of these results are doubtful; see the notes after them."], "notes_on_the_results": {"doubts": ["It's magnetic in r²SCAN+rVV10 (10.7 μB over all atoms) but hardly or not at all in RPBE, so that may be r²SCAN's known excess of magnetism.", "In r²SCAN+rVV10 the program warned of: unconfirmed state.", "In RPBE the program warned of: unconfirmed state.", "In rev-vdW-DF2 the program warned of: unconfirmed state."]}}]}, "the_modified_layer": {"about": "All in r²SCAN+rVV10, as means over each group. For the surface's own atoms, two numbers are the values before and after the modification. Bonds are judged by distance. A back bond joins two of the starting surface's atoms, other than H and terminal groups, and counts as broken once it's 25% longer or another atom has gone into it. ICOHP (more negative for a stronger covalent bond, and not a bond energy) and the bond order ICOBI come from our DFT code's own, still provisional projection, and compare only between bonds of the same elements. Bader's charges are left out where their basins are in doubt. Löwdin's depend on the projection, and show only trends.", "added_atoms": [{"atoms": "4 Br, bonded to 1 Rh", "height_over_those_Å": 1.39, "Bader_charge_e": -0.24, "Löwdin_charge_e": -0.2, "Br–Rh": {"length_Å": 2.426, "ICOHP_eV": -2.84, "ICOBI": 0.59}}, {"atoms": "3 Br, bonded to 3 Rh, with at least one of those over 0.6 Å above it", "height_over_those_Å": 0.58, "Bader_charge_e": -0.23, "Löwdin_charge_e": -0.06, "Br–Rh": {"length_Å": 2.528, "range_Å": [2.47, 2.65], "ICOHP_eV": -1.92, "ICOBI": 0.3}}, {"atoms": "2 Br, bonded to 2 Rh, with at least one of those over 0.6 Å above it", "height_over_those_Å": 0.5, "Bader_charge_e": -0.26, "Löwdin_charge_e": -0.14, "Br–Rh": {"length_Å": 2.476, "ICOHP_eV": -2.33, "ICOBI": 0.38}}, {"atoms": "2 Br, bonded to 2 Rh", "height_over_those_Å": 1.19, "Bader_charge_e": -0.22, "Löwdin_charge_e": -0.1, "Br–Rh": {"length_Å": 2.482, "ICOHP_eV": -2.33, "ICOBI": 0.41}}, {"atoms": "1 Br, bonded to 3 Rh", "height_over_those_Å": 2.03, "Bader_charge_e": -0.22, "Löwdin_charge_e": -0.09, "Br–Rh": {"length_Å": 2.562, "range_Å": [2.54, 2.61], "ICOHP_eV": -1.69, "ICOBI": 0.27}}], "lowest_and_highest_added_atom_over_the_starting_top_Å": [0.99, 5.32], "mean_distance_to_the_nearest_like_added_atom_Å": {"Br": 3.38}, "the_surface's_atoms": [{"atoms": "8 Rh, bonded to 1 Br of the added atoms", "rise_Å": -0.02, "Bader_charge_e": [-0.05, 0.11], "change_of_Löwdin_charge_e": 0.11, "size_of_the_Hirshfeld_moment_μB": [0.26, 0.01], "back_bonds_an_atom": {"before": 9.0, "kept": 8.2, "broken": 0.8}, "kept_back_bonds": {"to": "Rh", "length_Å": [2.667, 2.664], "ICOHP_eV": [-1.27, -1.26], "ICOBI": [0.254, 0.248]}}, {"atoms": "2 Rh, bonded to 2 Br of the added atoms", "rise_Å": 0.0, "Bader_charge_e": [-0.05, 0.17], "change_of_Löwdin_charge_e": 0.15, "size_of_the_Hirshfeld_moment_μB": [0.26, 0.01], "back_bonds_an_atom": {"before": 9.0, "kept": 7.0, "broken": 2.0}, "kept_back_bonds": {"to": "Rh", "length_Å": [2.665, 2.682], "ICOHP_eV": [-1.26, -1.22], "ICOBI": [0.253, 0.244]}}, {"atoms": "2 lifted Rh, bonded to 6 Br of the added atoms", "rise_Å": 3.72, "Bader_charge_e": [-0.05, 0.69], "change_of_Löwdin_charge_e": 0.47, "size_of_the_Hirshfeld_moment_μB": [0.26, 0.03], "back_bonds_an_atom": {"before": 9.0, "kept": 0.0, "broken": 9.0}}], "broken_back_bonds_in_the_cell": 17, "the_cell's_net_and_summed_absolute_moments_μB": {"before": [8.81, 10.3], "after": [3.71, 5.5], "note": "4.3 of that last sum lies on the held atoms at the slab's back, and not in the modified layer."}}, "levels_eV": {"work_function_before_and_after": {"r²SCAN+rVV10": [5.24, 6.8], "RPBE": [4.99, 6.4], "rev-vdW-DF2": [5.44, 6.63]}, "its_change": {"r²SCAN+rVV10": 1.56, "RPBE": 1.41, "rev-vdW-DF2": 1.18}}, "other_structures": {"others_that_r²SCAN+rVV10_relaxed_to_within_0.01_to_0.2_eV_a_cell": 3, "some_with_other_sites_or_bonds (which needn't be the next lowest)": [{"r²SCAN+rVV10_energy_above_this_one_eV_a_cell": 0.34, "added_atoms": "5 Br bonded to 2 Rh; 5 Br bonded to 3 Rh, with at least one of those over 0.6 Å above it; 1 Br bonded to 1 Rh; 1 Br bonded to 3 Rh. Broken bonds of the surface's own: 24."}]}, "structure": {"about": "Relaxed in r²SCAN+rVV10, in Cartesian Å, and without its 36 deepest atoms.", "cell": [[9.279, 0.0, 0.0], [-4.639, 8.036, 0.0], [0.0, 0.0, 28.0]], "added": ["Br 0.30 5.86 16.02", "Br -0.30 2.43 16.01", "Br 2.95 3.57 15.80", "Br 2.47 0.13 15.72", "Br 5.70 1.52 15.49", "Br -1.18 4.30 13.19", "Br 2.07 5.62 13.10", "Br 1.38 2.05 13.08", "Br 4.86 3.36 12.87", "Br -0.21 7.99 12.73", "Br -3.78 6.73 12.70", "Br 7.56 0.85 11.69"], "others": ["Rh 0.85 4.00 14.55", "Rh 3.59 1.72 14.29", "Rh -0.76 4.04 10.75", "Rh 1.55 5.36 10.71", "Rh 3.83 6.77 10.70", "Rh 1.55 2.68 10.70", "Rh 6.20 2.64 10.69", "Rh 3.87 4.03 10.68", "Rh 6.17 5.36 10.66", "Rh -0.79 6.67 10.65", "Rh 3.87 1.29 10.64", "Rh 1.55 0.01 10.64", "Rh 7.74 2.65 8.59", "Rh 0.76 4.00 8.58", "Rh 3.09 5.35 8.57", "Rh 0.79 6.69 8.56", "Rh 0.75 1.33 8.56", "Rh -1.54 5.34 8.56", "Rh 3.11 2.67 8.55", "Rh 5.45 1.31 8.55", "Rh 5.42 4.01 8.53", "Rh 3.08 8.03 8.53", "Rh 3.11 0.01 8.52", "Rh 5.40 6.71 8.51"]}, "notes_on_the_results": {"doubts": ["It's magnetic in r²SCAN+rVV10 (5.5 μB over all atoms) but hardly or not at all in RPBE, so that may be r²SCAN's known excess of magnetism.", "Of the starting surface: It's magnetic in r²SCAN+rVV10 (10.3 μB over all atoms) but hardly or not at all in RPBE, so that may be r²SCAN's known excess of magnetism."]}, "run_times": ["r²SCAN+rVV10 relaxation of the starting surface in our DFT code, with other functionals' single points (60 atoms): 2,460 s on 16 vCPUs (AMD EPYC).", "r²SCAN+rVV10 relaxations of a gas in our DFT code, with other functionals' single points, 7 runs (1 to 4 atoms): 29 to 2,621 s each on 8 vCPUs (AMD EPYC).", "relaxations with the treatment undone, on the learned potential PET-MAD-S (1.6): 20 s on 32 vCPUs (AMD EPYC).", "r²SCAN+rVV10 relaxations of the surfaces that products leave behind, in our DFT code, with other functionals' single points, 2 runs (59 to 69 atoms): 1,596 to 3,788 s each on 32 vCPUs (AMD EPYC, Intel Xeon).", "basin hopping on the learned potentials PET-MAD-XS and PET-MAD-S (1.6), 2 runs (72 atoms): 1,763 to 2,330 s each on 16 vCPUs (AMD EPYC, Intel Xeon).", "random changes to structures, with no calculation: 7 s on 4 vCPUs (Intel Xeon).", "relaxations with a learned potential, and not DFT, 5 runs (72 atoms): 1 to 24 s each on one shared H100.", "r²SCAN+rVV10 relaxations of a coverage's candidates in our DFT code, with other functionals' single points (72 atoms): 12,394 s on 32 vCPUs (AMD EPYC).", "a look for atoms to remove, on the learned potential PET-MAD-S (1.6): 47 s on 32 vCPUs (AMD EPYC 9755)."]}